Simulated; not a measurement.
{"formula": "BiOI", "space_group": "P4/nmm", "property": "the optical frequencies, with the atoms that move in each", "method": {"name": "lattice dynamics at Γ, starting from the crystal as relaxed in r²SCAN+D3", "program": "our DFT code", "run_in": "r²SCAN+D3", "as_run": ["Our DFT code calculated the vibrations at Γ by perturbation theory in r²SCAN+D3, for the relaxed crystal."], "in_general": "The harmonic frequencies at the zone centre of the primitive cell are calculated in the ground state's own method and magnetic order, for a metal or an insulator. They leave out the longitudinal shift, anharmonicity and the rest of the zone, so they can't show that a crystal is stable. Against 15 or more crystals' measurements, r²SCAN's and HSE06's highest frequency was typically 2 or 3% off, more if soft. Our DFT code gives the force constants, or VASP the forces on displaced atoms, from which our own scripts take them. The scripts impose the crystal's symmetry and the acoustic sum rule, and find the modes."}, "notes": ["Our DFT code calculated the vibrations at Γ by perturbation theory in r²SCAN+D3, for the relaxed crystal."], "structure": {"origin_choice": 2, "cell": {"a": 3.99, "c": 9.282}, "sites": [["Bi", "2c", 0.25, 0.25, 0.1314], ["O", "2a", 0.75, 0.25, 0], ["I", "2c", 0.25, 0.25, 0.6699]], "relaxed_in": "r²SCAN+D3", "starting_structure": "a measured one from the Crystallography Open Database"}, "values": {"lowest_optical_vibration_at_Γ_in_cm⁻¹": 44, "highest_vibration_at_Γ_without_the_longitudinal_shift_in_cm⁻¹": 449}, "notes_on_the_results": {"notes": ["Optical vibrations at Γ in cm⁻¹, each with the element that has the largest share of its kinetic energy: 44 (×2, 61% I), 57 (×2, 62% I), 65 (×2, 62% Bi), 90 (93% I), 96 (64% I), 155 (93% Bi), 244 (×2, 95% O), 365 (100% O), 402 (×2, 100% O), 449 (95% O). In a polar crystal these are the transverse frequencies.", "Each element's frequency in cm⁻¹, if one of its atoms moved in every primitive cell, all in step, with the other atoms held, as a root mean square over sites and directions: Bi 90, O 356 and I 69. That leaves out the forces between an atom and its own copies, the nearest 4.0 Å away, so an atom that moved alone could be far faster. The root mean square of all the frequencies at Γ, with the three acoustic ones as zero, is 216 cm⁻¹."]}, "run_times": {"this_calculation": ["Our DFT code, r²SCAN+D3 DFPT Γ-point phonons with their ground state (6 atoms, 100 k-points): 65 s on 4 vCPUs (Intel Xeon)."]}}